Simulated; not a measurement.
{"formula": "YIrSi2", "space_group": "Cmcm", "property": "relaxed structure and formation energy", "method": {"name": "r²SCAN", "program": "dft", "known_error": "On alloys and other crystals with few anions or none in our tests, it missed measured formation enthalpies by 0.05 eV per atom and volumes by 1.5% on average. Its competing phases and elements may have used any of our builds. Put on one zero, their energies agreed within 0.13 meV per atom in nine of ten, but about one magnetic run in fifty ended in another state."}, "notes": ["A learned potential took the relaxation's first steps, and DFT finished it. No distortion of lower symmetry was looked for, except any that an order of spins or orbitals brings, so the crystal may be unstable against one.", "The values with spin–orbit coupling rest on a further run, with no atom moved. All the others leave it out.", "The hull is built from a list of measured and predicted phases of these elements, in the same method. Most of those were relaxed by a learned potential and then loosely by DFT, which in a few left the potential's cell as it was.", "In our tests the cohesive energies of 22 transition metals missed by 0.4 eV per atom on average, and a compound carries its elements' errors in proportion.", "The states at the Fermi level are averaged over about 0.1 eV.", "A label such as Si1 counts that element's sites, in the structure's order.", "The formation energy is relative to hcp Y (ferromagnetic in r²SCAN, unlike the real metal; the moments lower that metal by about 40 meV per Y atom), fcc Ir and diamond Si."], "structure": {"cell": {"a": 4.118, "b": 16.686, "c": 4.166}, "sites": [["Y", "4c", 0, 0.1053, 0.25], ["Ir", "4c", 0, 0.3237, 0.25], ["Si", "4c", 0, 0.463, 0.25], ["Si", "4c", 0, 0.7488, 0.25]], "relaxed_in": "r²SCAN", "before_relaxation": {"source": "a calculated one from the Alexandria database", "space_group": "Cmcm", "cell": {"a": 4.143, "b": 16.815, "c": 4.163}, "sites": [["Y", "4c", 0, 0.1056, 0.25], ["Ir", "4c", 0, 0.324, 0.25], ["Si", "4c", 0, 0.4632, 0.25], ["Si", "4c", 0, 0.7496, 0.25]]}}, "values": {"formation_energy_eV_per_atom": -1.007, "energy_above_hull_meV_per_atom": 25, "cohesive_energy_eV_per_atom": 6.15, "band_gap_eV": 0.0, "states_at_fermi_level_per_eV_per_atom": 0.4, "unenhanced_sommerfeld_coefficient_mJ_per_K2_per_mol_of_atoms": 0.94, "density_g_per_cm3": 7.83, "volume_Å3_per_atom": 17.89, "magnetic_order": "none", "formation_energy_with_spin_orbit_eV_per_atom": -1.0, "band_gap_with_spin_orbit_eV": 0.0, "states_at_fermi_level_with_spin_orbit_per_eV_per_atom": 0.41, "dimensions_of_bonding": 3, "is_polar": false, "nearest_neighbours_Å": {"Ir–Si": 2.33, "Y–Si": 3.14}, "neighbours": {"Y": "10 Si (6 at 3.14, 2 at 3.16 and 2 at 3.20 Å) and 4 Ir at 3.16 Å", "Ir": "5 Si (1 at 2.33 and 4 at 2.41 Å) and 4 Y at 3.16 Å", "Si1": "1 Ir at 2.33 Å, 2 Si at 2.42 Å and 6 Y at 3.14 Å", "Si2": "4 Ir at 2.41 Å, 4 Si at 2.93 Å and 4 Y (2 at 3.16 and 2 at 3.20 Å)"}, "shortest_distances_of_other_pairs_Å": {"Ir–Ir": 3.82}, "lowest_mixture_of_other_formulas": [{"formula": "Y2Ir3Si5", "space_group": "Ibam", "share_of_atoms": 0.625, "formation_energy_eV_per_atom": -1.048, "structure_is_from": "the Materials Project"}, {"formula": "Y2IrSi3", "space_group": "P6_3/mmc", "share_of_atoms": 0.375, "formation_energy_eV_per_atom": -1.006, "structure_is_by_analogy": true}], "energy_above_that_mixture_meV_per_atom": 25}, "notes_on_the_results": {"notes": ["Another structure of this formula, one built by analogy with a form of YIrGe₂, in space group Immm, lies 8 meV per atom below the crystal. That structure has a formation energy of −1.014 eV per atom and 17.7 Å³ per atom, and is listed with 16 atoms in its primitive cell. On its own mesh of k-points, that structure's gap is zero in r²SCAN.", "The relaxed crystal is itself among the listed phases, one built by analogy with a form of CeIrSi₂.", "No lower state came from starting with parallel or opposed spins."]}, "run_times": {"relaxation_and_ground_state": ["The learned potential PET-MAD, first guess at the structure, which DFT may not use (8 atoms): 20 s on 4 vCPUs (AMD EPYC).", "r²SCAN single point, 8 runs (8 atoms): from 7 s (64 k-points, spin-polarised) to 22 s (280 k-points, spin-polarised, light settings) on 4 vCPUs, summing to 1.7 min.", "r²SCAN single point, 4 runs (16 atoms, 144 k-points, spin-polarised, light settings): 10 to 18 s each on 16 vCPUs (AMD EPYC), summing to 49 s.", "r²SCAN relaxation, 2 runs (8 atoms): 10 s (576 k-points, 5 steps) and 13 s (270 k-points, 7 steps) on 16 vCPUs.", "r²SCAN single point with band energies (8 atoms, 320 k-points, bands at 281 k-points): 8 s on 16 vCPUs (AMD EPYC).", "r²SCAN single point with density of states (8 atoms, 189 k-points, 1,512-point k-mesh for the density of states): 9 s on 16 vCPUs (Intel Xeon).", "r²SCAN+SOC single point with density of states (8 atoms, 189 k-points, 1,512-point k-mesh for the density of states): 33 s on 16 vCPUs (Intel Xeon).", "Together these used 41 vCPU-minutes."]}}